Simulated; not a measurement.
{"formula": "C6H12ClCuNO5", "space_group": "Cc", "property": "electric field gradients and quadrupole couplings", "method": {"name": "r²SCAN+rVV10", "program": "dft", "known_error": "In our tests on 74 crystals, none a known magnet or with a U, 83 quadrupole couplings lay typically 10% from the measured ones, but small ones can be far off, and in four salts with nearly degenerate d orbitals Fe's Mössbauer splittings were mostly 1.6 to 3 times too large."}, "notes": ["The gradients are for atoms at rest. Vzz is the tensor's principal value of largest size. A coupling is the size of eQVzz/h, for the isotope's tabulated quadrupole moment Q (Stone, IAEA, INDC(NDS)-0833, 2021). A site's number counts its element's sites in the structure's order.", "The gradients are those of the magnetic state, whose order, uneven filling of the orbitals or slight distortion can give a site a gradient or an asymmetry that the structure's symmetry forbids. Where it makes a site's atoms differ, the largest is given. An NQR line leaves out the hyperfine field of that order, which would split it.", "Our tests had no ²H, and no ¹⁴N in a molecule. Where water or a CH₃, NH₃ or NH₄ group turns, a measured coupling is an average, and can be far smaller.", "The remaining notes are on the crystal's structure and ground state.", "r²SCAN binds monovalent Cu in oxides too weakly against divalent Cu and the metal, by about 0.1 eV for each Cu atom in our test against measurement. So it makes Cu₂O unstable against CuO and Cu, though the real one is stable. r²SCAN binds monovalent Cu in halides too weakly against divalent Cu and the metal, by 0.3 to 0.5 eV for each Cu atom in our tests against measurement. So it makes the real CuCl, CuBr and CuI unstable, and halides with less Cu too stable.", "Without a U, the gap in r²SCAN+rVV10 of a compound with moments on an open d shell can be several times too narrow.", "r²SCAN+rVV10 can choose the wrong magnetic order, or give one to a crystal that really has none."], "caution": "Some of these results are doubtful; see the notes after them.", "values": {"sites": {"N": {"Vzz_1e21_V_per_m2": -6.7, "asymmetry": 0.35, "isotope": "14N", "quadrupole_coupling_size_MHz": 3.31, "highest_NQR_line_MHz": 2.77}, "H1": {"Vzz_1e21_V_per_m2": 3.22, "asymmetry": 0.1, "isotope": "2H", "quadrupole_coupling_size_MHz": 0.223, "highest_NQR_line_MHz": 0.173}, "H2": {"Vzz_1e21_V_per_m2": 3.32, "asymmetry": 0.16, "isotope": "2H", "quadrupole_coupling_size_MHz": 0.229, "highest_NQR_line_MHz": 0.181}, "H3": {"Vzz_1e21_V_per_m2": 2.56, "asymmetry": 0.08, "isotope": "2H", "quadrupole_coupling_size_MHz": 0.177, "highest_NQR_line_MHz": 0.136}, "H4": {"Vzz_1e21_V_per_m2": 2.91, "asymmetry": 0.16, "isotope": "2H", "quadrupole_coupling_size_MHz": 0.201, "highest_NQR_line_MHz": 0.159}, "H5": {"Vzz_1e21_V_per_m2": 2.6, "asymmetry": 0.06, "isotope": "2H", "quadrupole_coupling_size_MHz": 0.179, "highest_NQR_line_MHz": 0.137}, "H6": {"Vzz_1e21_V_per_m2": 2.68, "asymmetry": 0.06, "isotope": "2H", "quadrupole_coupling_size_MHz": 0.185, "highest_NQR_line_MHz": 0.142}, "H7": {"Vzz_1e21_V_per_m2": 2.53, "asymmetry": 0.06, "isotope": "2H", "quadrupole_coupling_size_MHz": 0.175, "highest_NQR_line_MHz": 0.134}, "H8": {"Vzz_1e21_V_per_m2": 2.68, "asymmetry": 0.08, "isotope": "2H", "quadrupole_coupling_size_MHz": 0.185, "highest_NQR_line_MHz": 0.143}, "H9": {"Vzz_1e21_V_per_m2": 2.67, "asymmetry": 0.09, "isotope": "2H", "quadrupole_coupling_size_MHz": 0.185, "highest_NQR_line_MHz": 0.143}, "H10": {"Vzz_1e21_V_per_m2": 3.17, "asymmetry": 0.18, "isotope": "2H", "quadrupole_coupling_size_MHz": 0.219, "highest_NQR_line_MHz": 0.174}, "H11": {"Vzz_1e21_V_per_m2": 2.63, "asymmetry": 0.07, "isotope": "2H", "quadrupole_coupling_size_MHz": 0.182, "highest_NQR_line_MHz": 0.139}, "H12": {"Vzz_1e21_V_per_m2": 2.72, "asymmetry": 0.11, "isotope": "2H", "quadrupole_coupling_size_MHz": 0.188, "highest_NQR_line_MHz": 0.146}, "Cu": {"Vzz_1e21_V_per_m2": -12.3, "asymmetry": 0.15, "Vzz_axis": "at 85° to its shortest bond (to O)", "isotope": "63Cu", "quadrupole_coupling_size_MHz": 65.7, "highest_NQR_line_MHz": 33.0}, "C1": {"Vzz_1e21_V_per_m2": 3.6, "asymmetry": 0.45}, "C2": {"Vzz_1e21_V_per_m2": 2.85, "asymmetry": 0.03}, "C3": {"Vzz_1e21_V_per_m2": 3.95, "asymmetry": 0.46}, "C4": {"Vzz_1e21_V_per_m2": 4.55, "asymmetry": 0.34}, "C5": {"Vzz_1e21_V_per_m2": 3.69, "asymmetry": 0.31}, "C6": {"Vzz_1e21_V_per_m2": 2.94, "asymmetry": 0.37}, "O1": {"Vzz_1e21_V_per_m2": -16.8, "asymmetry": 0.89, "isotope": "17O", "quadrupole_coupling_size_MHz": 10.4, "highest_NQR_line_MHz": 2.8}, "O2": {"Vzz_1e21_V_per_m2": -12.5, "asymmetry": 0.48, "isotope": "17O", "quadrupole_coupling_size_MHz": 7.71, "highest_NQR_line_MHz": 2.22}, "O3": {"Vzz_1e21_V_per_m2": -14.9, "asymmetry": 0.84, "isotope": "17O", "quadrupole_coupling_size_MHz": 9.25, "highest_NQR_line_MHz": 2.51}, "O4": {"Vzz_1e21_V_per_m2": 9.97, "asymmetry": 0.7, "isotope": "17O", "quadrupole_coupling_size_MHz": 6.17, "highest_NQR_line_MHz": 1.71}, "O5": {"Vzz_1e21_V_per_m2": -16.3, "asymmetry": 0.9, "isotope": "17O", "quadrupole_coupling_size_MHz": 10.1, "highest_NQR_line_MHz": 2.72}, "Cl": {"Vzz_1e21_V_per_m2": 11.1, "asymmetry": 0.3, "isotope": "35Cl", "quadrupole_coupling_size_MHz": 21.8, "highest_NQR_line_MHz": 11.1}}}, "structure": {"cell": {"a": 7.863, "b": 19.814, "c": 5.994, "beta": 109.53}, "sites": [["N", "4a", 0.0002, 0.116, -0.0005], ["H", "4a", 0.0063, 0.0771, 0.1142], ["H", "4a", 0.0468, 0.2309, 0.5459], ["H", "4a", 0.1638, 0.2454, 0.9618], ["H", "4a", 0.1844, 0.0745, 0.5814], ["H", "4a", 0.2342, 0.1966, 0.3319], ["H", "4a", 0.2842, 0.0348, 0.0559], ["H", "4a", 0.3046, 0.2033, 0.8302], ["H", "4a", 0.3673, 0.3359, 0.7116], ["H", "4a", 0.3968, 0.0891, 0.9155], ["H", "4a", 0.4471, 0.0992, 0.5287], ["H", "4a", 0.4327, 0.1721, 0.2732], ["H", "4a", 0.4356, 0.2813, 0.5271], ["Cu", "4a", 0.3872, 0.4231, 0.1759], ["C", "4a", 0.177, 0.1998, 0.864], ["C", "4a", 0.186, 0.1372, 0.0174], ["C", "4a", 0.195, 0.3353, 0.3533], ["C", "4a", 0.2663, 0.0764, 0.9317], ["C", "4a", 0.2996, 0.1551, 0.2715], ["C", "4a", 0.3812, 0.3313, 0.5372], ["O", "4a", 0.0299, 0.1947, 0.6481], ["O", "4a", 0.0757, 0.2963, 0.3669], ["O", "4a", 0.1446, 0.0535, 0.706], ["O", "4a", 0.1686, 0.3789, 0.1867], ["O", "4a", 0.32, 0.0985, 0.4245], ["Cl", "4a", 0.2753, 0.4584, 0.8034]], "relaxed_in": "r²SCAN+rVV10", "starting_structure": "a measured one from the Crystallography Open Database"}, "ground_state": {"method": "r²SCAN+rVV10", "program": "dft", "energy_above_hull_meV_per_atom": 194, "magnetic_order": "ferromagnetic", "kind_of_order_is_decided_in_this_method": false}, "notes_on_the_results": {"notes": ["Among the atoms of Cu, Vzz lies along 2 different directions.", "By Löwdin's projections, Cu's d orbitals hold 9.34 electrons, and dxy + dx²−y² − (dxz + dyz)/2 − dz² is −0.58, with z along the axis of Vzz. These counts move charge from anions to cations, so they compare only between sites with like neighbours, and to about 0.03 electron. A positive imbalance makes Vzz more positive, but uneven p orbitals, which aren't counted, often outweigh it.", "Where the asymmetry is near 1, Vzz's sign and axis say little.", "The remaining notes are on the crystal's structure and ground state.", "The magnetic order is undecided, since the lowest states are too close to rank with confidence."]}, "run_times": {"this_property": ["r²SCAN+rVV10 single point with electric field gradients (52 atoms, 96 k-points, spin-polarised): 85 s on 16 vCPUs (AMD EPYC).", "r²SCAN+rVV10 single point (52 atoms, 96 k-points, spin-polarised): 1.7 min on 16 vCPUs (AMD EPYC).", "Together these used 50 vCPU-minutes."]}}